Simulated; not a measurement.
{"formula": "SnTa2O6", "space_group": "C2/m", "property": "quasiparticle band gap", "method": {"name": "G₀W₀ from r²SCAN, without phonons or spin–orbit coupling, but for the values that name the coupling", "program": "dft", "known_error": "In our tests on 47 oxides of early transition metals, G₀W₀ from r²SCAN was nearly always too wide: by 0.3 eV on average against ten band gaps, and by 1.2 against 37 edges of absorption. With Ti, V or Cr that is probably partly because our basis is incomplete."}, "notes": ["For the gap with spin–orbit coupling, each band edge is moved as the coupling moves it in r²SCAN.", "Excitons absorb light below this gap: by some tens of meV in a covalent semiconductor, by up to several tenths of an eV in an oxide, and by 1 to 4 eV where molecular ions or separate groups, such as NO₂⁻ or VO₄³⁻, hold them.", "The DFT code gives the quasiparticle levels, and our own scripts extrapolate them in plane waves and k-points and interpolate them onto a denser mesh of k-points.", "Coordinates of k are in the reciprocal axes of the conventional cell."], "structure": {"cell": {"a": 9.992, "b": 3.847, "c": 7.475, "beta": 114.89}, "sites": [["Sn", "2a", 0, 0, 0], ["Ta", "4i", 0.1765, 0, 0.6187], ["O", "4i", 0.0126, 0, 0.6768], ["O", "4i", 0.3002, 0, 0.4361], ["O", "4i", 0.3273, 0, 0.8654]], "relaxed_in": "r²SCAN", "starting_structure": "a calculated one from the Open Quantum Materials Database"}, "values": {"band_gap_eV": 3.98, "gap_type": "indirect", "valence_top_at": "near k = (0, 0.38, 0.5)", "conduction_bottom_at": "zone-boundary point k = (1, 0, −0.5)", "least_direct_gap_eV": 4.42, "least_direct_gap_at": "zone-boundary point k = (0, 0, 0.5)", "numerical_error_eV": 0.06, "quasiparticle_weight_at_valence_top": 0.78, "quasiparticle_weight_at_conduction_bottom": 0.8, "gap_between_the_same_states_in_r²SCAN_eV": 2.5, "gap_between_the_same_states_with_bare_exchange_eV": 10.2, "band_gap_with_spin_orbit_eV": 3.95, "least_direct_gap_with_spin_orbit_eV": 4.39}, "ground_state": {"method": "r²SCAN", "program": "dft", "energy_above_hull_meV_per_atom": 108, "band_gap_eV": 2.5, "band_gap_with_spin_orbit_eV": 2.47, "magnetic_order": "none"}, "notes_on_the_results": {"notes": ["On 48 k-points, with the screening and the empty bands cut off at 100 eV, G₀W₀'s gap is an unconverged 3.75 eV. Extrapolating the mesh, from 24 and 48 points, changes that by 0.00 eV. Extrapolating the basis, by runs with harder PAW files and cutoffs of up to 260 eV on a coarser mesh, and by a remainder that is fitted to higher cutoffs in small cells, changes it by +0.23 eV. An edge lies between the mesh's points, where the correction is interpolated. The numerical error is about ±0.06 eV, mostly from the basis.", "The remaining notes are on the crystal's structure and ground state.", "The crystal lies 108 meV per atom above another structure of this formula, one from the Materials Project in space group C2/c."]}, "run_times": {"this_property": ["G₀W₀@r²SCAN quasiparticle energies with their ground state, 5 runs (9 atoms): from 8 s (6 k-points, 334 bands, 100 eV screening cutoff) to 52 s (48 k-points, 334 bands, 100 eV screening cutoff) on 4 vCPUs (Intel Xeon), summing to 2.2 min.", "G₀W₀@r²SCAN quasiparticle energies with their ground state (9 atoms, 6 k-points, 1,297 bands, 260 eV screening cutoff): 20 s on 16 vCPUs (Intel Xeon).", "r²SCAN single point with band energies, 2 runs (9 atoms, 72 k-points): 8 s (bands at 11 k-points) and 9 s (bands at 3 k-points) on 4 vCPUs (Intel Xeon).", "r²SCAN+SOC single point with band energies (9 atoms, 72 k-points, with a search for the band edges over many further k-points): 8 s on 16 vCPUs (Intel Xeon).", "Together these used 17 vCPU-minutes."]}}